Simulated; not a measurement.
{"formula": "Ti5ZnAl3", "space_group": "P6_3/mcm", "property": "a calculation that gave no result", "of": {"calculation": "magnetocrystalline anisotropy", "settings": {"functional": "r2SCAN", "self-consistent": false}}, "method": {"name": "magnetocrystalline anisotropy, for the crystal as relaxed in r²SCAN", "program": "dft"}, "caution": "The crystal's structure or ground state is in some doubt; see the notes after the results.", "structure": {"cell": {"a": 7.869, "c": 5.423}, "sites": [["Ti", "4d", "1/3", "2/3", 0], ["Ti", "6g", 0.3003, 0, 0.25], ["Zn", "2b", 0, 0, 0], ["Al", "6g", 0.6356, 0, 0.25]], "relaxed_in": "r²SCAN", "starting_structure": "a calculated one from the Alexandria database"}, "ground_state": {"method": "r²SCAN", "program": "dft", "energy_above_hull_meV_per_atom": 29, "magnetic_order": "antiferromagnetic"}, "notes_on_the_results": {"notes": ["The anisotropy is not settled, since the spins' response to spin–orbit coupling could not be solved.", "The remaining notes are on the crystal's structure and ground state.", "DFT often gives a metal weak moments that the real one lacks, so this one's may not be real."]}, "run_times": {"this_calculation": ["r²SCAN single point with force-theorem magnetic anisotropy, stopped by an error (18 atoms, 175 k-points, spin-polarised): 1.8 min on 16 vCPUs (Intel Xeon)."]}}